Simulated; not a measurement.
{"formula": "In2AsP", "space_group": "R3m", "property": "doping limits", "method": {"name": "r²SCAN+rVV10 supercells of the charged native defects, at one k-point, corrected for their size, and set against HSE06's band edges", "program": "VASP 6.6.1, with our DFT code for the band edges and the permittivity, and pydefect 0.10.1 for the correction", "known_error": "Where two crystals' limits differed by 0.75 eV or more, the one with the lower value had reached the higher measured carrier density in 26 of 26 p-type pairs, mostly against three oxides, and 36 of 47 n-type ones, and in wide gaps the limits can be too hopeful by 0.7 eV or more."}, "notes": ["A limit is the Fermi level at which the first of these native defects costs nothing, and says nothing of whether a dopant dissolves or is shallow."], "caution": "Some of these results are doubtful; see the notes after them.", "values": {"host_band_gap_eV": 0.83, "p_type_limit_above_valence_band_eV": -0.5, "n_type_limit_below_conduction_band_eV": -0.96, "growth_for_these_limits": "the best for each doping"}, "structure": {"cell": {"a": 4.23, "c": 20.728}, "sites": [["In", "3a", 0, 0, 0], ["In", "3a", 0, 0, 0.4955], ["As", "3a", 0, 0, 0.6224], ["P", "3a", 0, 0, 0.1231]], "relaxed_in": "r²SCAN+rVV10", "starting_structure": "a calculated one from the Alexandria database"}, "ground_state": {"method": "r²SCAN+rVV10", "program": "our DFT code", "energy_above_hull_meV_per_atom": 6, "magnetic_order": "none"}, "notes_on_the_results": {"notes": ["The limits are from vacancies of In, As and P; interstitial In, As and P; the antisites P on In, As on In, In on P and In on As. Net charges are in brackets, with any spin. With its electrons paired, each is taken at its usual charges, or, if it has none, at growing charges of both signs, up to one that is too great for it, and beyond 4 only as far as its ions' full charges lead. Unpaired electrons are tried where one of those states has a level for them. A listed state needn't be the defect's stable one anywhere in the gap, and at a high charge may include carriers that the host traps beside it. The supercell has 48 atoms, and its images lie 11.2 Å apart. There, at one mean-value k-point, away from Γ, VASP relaxed 83 defect structures with PBEsol, and then, with r²SCAN+rVV10, each defect's best at each charge that it held. A relaxation stops, often at its first step in the second functional, once it is predicted to gain under 4 meV more in the first or 8 meV in the second, and that gain is counted. One that runs out of steps may have up to 50 meV left. The size correction (after Kumagai and Oba) uses a static permittivity of 13.9 to 14.0 by axis. Across a direct gap of only 0.54 eV that permittivity may be too large, and so the correction too small.", "Aligned by the mean electrostatic potential, HSE06's valence-band top lies 0.18 eV below r²SCAN+rVV10's, and its conduction-band bottom 0.14 eV above r²SCAN+rVV10's, whose gap is 0.51 eV with the supercell's settings. The chemical potentials are bounded by the crystal's competing phases, calculated in our DFT code with r²SCAN+rVV10 at 0 K. Any lower form of its own formula is ignored. These energies put the crystal 6 meV per atom above its competing phases of other formulas, which is within the functional's error, so it is taken as level with them, which narrows the chemical potentials' range or fixes them.", "p-type limit: −0.50 eV, counted from the valence-band top into the gap, and so inside the band. Only with the Fermi level there would interstitial In (3+) and As on In (2+) cost nothing. This is with chemical potentials, counted from the elements at 0 K, of −0.38 eV for In, −0.34 eV for As and −0.32 eV for P, in equilibrium with solid InAs from the Materials Project and solid InP from the Materials Project.", "In that growth, with the Fermi level at the valence-band top, the formation energies, in the order in which the donors would pin it, are 1.51 eV for interstitial In (3+), 1.01 eV for As on In (2+), 1.15 eV for P on In (2+), 2.15 eV for the As vacancy (3+), 2.66 eV for interstitial As (3+), 2.00 eV for interstitial In (2+, spin 1/2), 3.03 eV for interstitial P (3+), 2.41 eV for the As vacancy (2+, spin 1/2), 2.63 eV for interstitial As (2+, spin 1/2), 2.88 eV for interstitial P (2+, spin 1/2), 1.46 eV for As on In (+, spin 1/2), 1.80 eV for the P vacancy (+), 1.86 eV for the As vacancy (+), 1.88 eV for P on In (+, spin 1/2), 2.45 eV for interstitial In (+), 2.83 eV for interstitial As (+) and 2.94 eV for interstitial P (+). Where a defect costs more at a greater charge, by these energies it never takes that charge with the Fermi level in the gap. Interstitial In (3+) has 1 P at 2.59 Å and 3 As at 2.64 Å.", "n-type limit: −0.96 eV, counted from the conduction-band bottom into the gap, and so inside the band. Only with the Fermi level there would the P vacancy (3−) and the In vacancy (3−) cost nothing. This is with chemical potentials, counted from the elements at 0 K, of −0.09 eV for In, −0.63 eV for As and −0.62 eV for P, in equilibrium with solid InAs from the Materials Project and solid InP from the Materials Project.", "In that growth, with the Fermi level at the conduction-band bottom, the formation energies, in the order in which the acceptors would pin it, are 2.87 eV for the P vacancy (3−), 2.87 eV for the In vacancy (3−), 1.95 eV for In on P (2−), 3.03 eV for the As vacancy (3−), 4.08 eV for the P vacancy (4−, spin 1/2), 2.16 eV for the P vacancy (2−, spin 1/2), 4.33 eV for the As vacancy (4−, spin 1/2), 2.36 eV for In on As (2−), 2.48 eV for the As vacancy (2−, spin 1/2), 1.67 eV for In on P (−, spin 1/2), 1.89 eV for the P vacancy (−), 1.93 eV for the As vacancy (−), 2.03 eV for In on As (−, spin 1/2), 7.23 eV for interstitial P (3−), 7.54 eV for interstitial As (3−), 6.24 eV for interstitial P (2−, spin 1/2), 6.42 eV for interstitial As (2−, spin 1/2), 3.80 eV for interstitial As (−) and 3.83 eV for interstitial P (−). Where a defect costs more at a greater charge, by these energies it never takes that charge with the Fermi level in the gap. Around the P vacancy (3−), its 4 nearest In (at first 2.57 Å away) move about 0.55 Å inwards.", "The P vacancy (3+) and the P vacancy (2+) are left out, since each doesn't hold that charge here, and takes electrons from the valence band or from distant atoms. Whether a defect holds a charge was tested only in PBEsol or r²SCAN, so a state that is left out might be held with the Fermi level between r²SCAN's band edge and HSE06's. The p-type limit lies beyond r²SCAN's own band edge, so such a state could pin the Fermi level sooner. A hole or an electron in a wide orbital that is made of a band's own states is taken to move with that band's edge from r²SCAN to HSE06. The formation energies above include that change, which is 0.18 eV for the As vacancy (2+, spin 1/2). Far inside a band, a charge state that wasn't calculated can form first. So may one that the defect doesn't hold at the band's edge. Such a limit can therefore be too hopeful, by up to about 1 eV.", "Another form of this crystal is 4 meV per atom lower, so this one may be unstable to a distortion that this supercell can't hold.", "The remaining notes are on the crystal's structure and ground state.", "At its size, the gap in r²SCAN+rVV10 is typically 20 to 40% too narrow, by our tests, and can be under half the real one."]}, "run_times": {"this_property": ["Our DFT code, r²SCAN single point, 2 runs (4 atoms): 6 s (108 k-points) and 7 s (392 k-points) on 4 vCPUs (AMD EPYC).", "Our DFT code, r²SCAN single point with band energies, 5 runs (4 atoms): from 6 s (242 k-points, bands at 19 k-points) to 13 s (242 k-points, bands at 150 k-points) on 4 vCPUs (AMD EPYC), summing to 38 s.", "Our DFT code, HSE06 single point with band energies (4 atoms, 196 k-points, bands at 2 k-points): 26 s on 16 vCPUs (AMD EPYC).", "Our DFT code, r²SCAN DFPT Γ-point phonons, permittivity and Born charges with their ground state (4 atoms, 392 k-points, further k-points of its own for the field's response): 47 s on 16 vCPUs (AMD EPYC).", "pydefect, finite-size charge corrections, 119 runs: 2 to 3 s each on 4 vCPUs, summing to 4.7 min.", "Its runs, timed or not, include those on the perfect crystal, and any on an element, but not those behind its hull of competing phases."]}}